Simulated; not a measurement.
{"series": "Atoms on a site of Mo, in monolayer MoS₂ under 2% biaxial compression", "what_changes": "what is put in", "about": "These values are gathered from the members' own records, and the series may have further members that aren't given here. A pair of members is compared in the methods that have both. The methods disagree on it if two put it in opposite orders, each by more than any stated margin, and it's otherwise too close to tell if one is within that margin. Signs are counted likewise. A percentage is null where the mean size is within the margin. Agreement between methods doesn't show that they're right.", "quantities": [{"quantity": "the neutral defect's formation energy, with every element from its own phase, in eV", "methods_and_checks": ["Plane-wave DFT, of single defects or pairs in free-standing monolayers, in cells of 72 to 252 sites at Γ, with no spin–orbit coupling. Each charge's lowest shape and spin was searched for, and charged cells are corrected to a lone defect. HSE06, r²SCAN+rVV10 and rev-vdW-DF2 are relaxed on their own lattices. The screened hybrid, whose exact exchange follows the sheet's screening, is a single point on HSE06's structure. X_Y is X on a site of Y, v a vacancy, ad an adatom and i an interstitial. The levels missed their lab check, by about 15% of the gap against 12 that were measured on substrates, and ordered those no better than chance. HSE06's type of doping was right in 24 of 26 cases. No formation energy was checked against a measurement."], "members": [{"member": "v_Mo", "note": "At the charge 0, r²SCAN+rVV10 has another shape or spin than HSE06, and rev-vdW-DF2 starts from that.", "HSE06": 8.22, "r²SCAN+rVV10": 7.55, "rev-vdW-DF2": 7.1}, {"member": "S_Mo", "HSE06": 7.63, "r²SCAN+rVV10": 6.96, "rev-vdW-DF2": 6.51}, {"member": "Ti_Mo", "HSE06": 0.25, "r²SCAN+rVV10": 0.05, "rev-vdW-DF2": 0.21}, {"member": "V_Mo", "note": "Its reservoir is a metal that HSE06 suits poorly.", "HSE06": 0.29, "r²SCAN+rVV10": 0.25, "rev-vdW-DF2": 0.27}, {"member": "Cr_Mo", "note": "Its reservoir is a metal that HSE06 suits poorly.", "HSE06": 1.76, "r²SCAN+rVV10": 0.97, "rev-vdW-DF2": 0.62}, {"member": "Fe_Mo", "note": "Its reservoir is a metal that HSE06 suits poorly. ", "HSE06": 3.89, "r²SCAN+rVV10": 3.49, "rev-vdW-DF2": 2.93}, {"member": "Co_Mo", "note": "Its reservoir is a metal that HSE06 suits poorly. ", "HSE06": 4.59, "r²SCAN+rVV10": 4.22, "rev-vdW-DF2": 4.02}, {"member": "Ni_Mo", "note": "Its reservoir is a metal that HSE06 suits poorly. At the charge 0, r²SCAN+rVV10 has another shape or spin than HSE06, and rev-vdW-DF2 starts from that.", "HSE06": 5.19, "r²SCAN+rVV10": 4.81, "rev-vdW-DF2": 4.72}, {"member": "Y_Mo", "HSE06": 2.35, "r²SCAN+rVV10": 1.84, "rev-vdW-DF2": 2.01}, {"member": "Zr_Mo", "HSE06": 0.44, "r²SCAN+rVV10": 0.18, "rev-vdW-DF2": 0.36}, {"member": "Nb_Mo", "HSE06": -0.09, "r²SCAN+rVV10": -0.15, "rev-vdW-DF2": -0.07}, {"member": "Ru_Mo", "note": "Its reservoir is a metal that HSE06 suits poorly.", "HSE06": 2.9, "r²SCAN+rVV10": 3.07, "rev-vdW-DF2": 2.97}, {"member": "Sn_Mo", "HSE06": 6.38, "r²SCAN+rVV10": 5.9, "rev-vdW-DF2": 5.97}, {"member": "Hf_Mo", "HSE06": 0.48, "r²SCAN+rVV10": 0.16, "rev-vdW-DF2": 0.38}, {"member": "Ta_Mo", "HSE06": -0.07, "r²SCAN+rVV10": -0.12, "rev-vdW-DF2": -0.04}, {"member": "W_Mo", "HSE06": 0.18, "r²SCAN+rVV10": 0.21, "rev-vdW-DF2": 0.18}, {"member": "Re_Mo", "note": "Its reservoir is a metal that HSE06 suits poorly.", "HSE06": 1.95, "r²SCAN+rVV10": 2.0, "rev-vdW-DF2": 1.94}], "agreement": {"margin": 0.1, "all methods": {"on_each_member's_sign": {"agree": 14, "disagree": 0, "too_close_to_tell": 3}, "on_each_pair's_order": {"agree": 125, "disagree": 1, "too_close_to_tell": 10}}, "r²SCAN+rVV10 against HSE06": {"on_each_member's_sign": {"agree": 14, "disagree": 0, "too_close_to_tell": 3}, "on_each_pair's_order": {"agree": 126, "disagree": 1, "too_close_to_tell": 9}, "mean_difference": -0.291, "mean_absolute_difference_as_percent_of_the_mean_size": 11.7, "mean_absolute_difference_in_changes_between_members_as_percent_of_their_mean_size": 10.4}, "rev-vdW-DF2 against HSE06": {"on_each_member's_sign": {"agree": 15, "disagree": 0, "too_close_to_tell": 2}, "on_each_pair's_order": {"agree": 128, "disagree": 0, "too_close_to_tell": 8}, "mean_difference": -0.368, "mean_absolute_difference_as_percent_of_the_mean_size": 13.9, "mean_absolute_difference_in_changes_between_members_as_percent_of_their_mean_size": 15.8}}}, {"quantity": "the (+1/0) level, in eV above the middle of each method's own gap"}, {"quantity": "the (0/-1) level, in eV above the middle of each method's own gap"}]}